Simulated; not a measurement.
{"formula": "CaAg2Sn3", "space_group": "Immm", "property": "optical response and colour of a metal", "method": {"name": "r²SCAN", "program": "dft", "known_error": "In our tests on 21 metals, its reflectance near 633 nm missed the measured one by 4 percentage points in the median, but by 19 to 28 in copper, TiN and AuAl₂, and in an earlier test by 38 in VN."}, "notes": ["The spectrum is that of independent particles, without local fields or spin–orbit coupling. The free electrons' damping isn't calculated, but taken as 0.1 eV. The transitions between bands are smeared by 0.1 eV, and their lifetimes, which would smooth peaks and dips, are left out.", "A reflectance is a flat surface's at normal incidence, and the colour is that of its mirror reflection in daylight. They and ε are means over polarisations. The film is free-standing and has that mean ε, and the sunlight is AM1.5G. The sphere is far smaller than the wavelength, and a value for a range is a mean over photon energy.", "r²SCAN puts the filled d bands of Ag too high, so any transitions from them begin too low, in a true metal by some tenths of an eV.", "The lowest plasmon is taken as the first energy at which ε₁ rises through zero with an ε₂ under 2, or under 5 if that zero is sharp. The strongest peak of energy loss can lie far higher. Over 8 eV ε₁ often grazes zero, so the plasmon can be many eV wide, and another zero could have counted. Its energy hasn't been tested against measurement.", "The remaining notes are on the crystal's structure and ground state.", "r²SCAN puts grey tin, the reference for Sn, about 0.1 eV per atom too far below white tin, the metal (against the real difference in Mehl et al., arXiv:2010.07168). So a metal's formation energy can be about 0.1 eV too high for each Sn atom, as our fit to measured intermetallics also finds, with a wide scatter. That changes its energy above the hull only where elemental Sn is a competing phase."], "structure": {"cell": {"a": 4.568, "b": 8.916, "c": 14.403}, "sites": [["Ca", "4i", 0, 0, 0.3696], ["Ag", "4g", 0, 0.3464, 0], ["Ag", "4j", 0.5, 0, 0.1921], ["Sn", "4h", 0, 0.3387, 0.5], ["Sn", "8l", 0, 0.215, 0.1789]], "relaxed_in": "r²SCAN", "starting_structure": "a calculated one from the Alexandria database"}, "values": {"unscreened_plasma_energy_of_free_electrons_eV": 4.65, "least_unscreened_plasma_energy_over_polarisations_eV": 3.44, "polarisation_of_plasmon_and_onset": "along c", "lowest_plasmon_eV": 11.92, "interband_onset_eV": null, "reflectance_percent": {"450 nm": 61, "550 nm": 68, "633 nm": 73, "650 nm": 73}, "permittivity_at_633_nm": {"ε1": -16, "ε2": 18}, "interband_ε2": {"0.5 eV": 128, "0.75 eV": 67, "1 eV": 49, "1.25 eV": 36, "1.5 eV": 30, "2 eV": 17, "3 eV": 11, "5 eV": 4.5}, "plasmonic_quality_−ε1/ε2_at_633_nm": 0.89, "colour_CIELAB": {"L*": 86, "a*": 1, "b*": 6, "C*": 6}, "sunlight_absorbed_by_an_opaque_piece_percent": 28, "daylight_through_a_10_nm_film_percent": 26, "width_of_hyperbolic_range_eV": 0.0, "absorption_of_a_small_sphere_in_water_um2_per_um3": {"400 to 700 nm": 16, "700 to 1350 nm": 3.0}, "mean_interband_ε2_from_800_to_2500_nm": 56}, "ground_state": {"method": "r²SCAN", "program": "dft", "energy_above_hull_meV_per_atom": 111, "magnetic_order": "none"}, "notes_on_the_results": {"notes": ["The free electrons' plasma energy is 4.65 eV (5.1 along a, 3.4 along b and 5.2 along c). The plasmon is given for light polarised along c, where the crystal conducts best. With the transitions between bands, the lowest plasmon lies at 11.92 eV, where that polarisation's ε₁ rises through zero and ε₂, with the free electrons' part, is 0.53.", "For light polarised along c, the ε₂ of the transitions between bands is already over 1 at 0.3 eV, the lowest energy that is looked at, so no onset is given. A clear window, in which it stays under 1 just above the plasmon, is looked for only where the plasmon lies under 5 eV.", "At 633 nm, by axis, ε is −18 + 15i along a, −11 + 23i along b and −19 + 15i along c. Depending on the polarisation, it reflects 76% along a, 66% along b and 77% along c, a contrast of 12 points by the unrounded values.", "The absorption of a small sphere of it in water has no strong, clear peak between 0.5 and 5 eV, but rises to 115 μm² per μm³ by 5 eV. The sphere's plasmon needs ε₁ near −3.5 and a small ε₂.", "From 1.00 eV to 1.51 eV, ε₁ is negative for one polarisation and positive for another. But to count as hyperbolic it has to be larger in size than ε₂ in both, and no such range is 0.05 eV wide. Within that stretch it comes nearest at 1.28 eV, where ε is −37 + 39i along a, 5.1 + 35i along b and −38 + 33i along c."]}, "run_times": {"this_property": ["r²SCAN single point with independent-particle optics (12 atoms, 225 k-points, 184 bands, k·p interpolation between the k-points): 5.4 min on 4 vCPUs (Intel Xeon)."]}}